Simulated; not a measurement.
{"formula": "RbCeTeS", "space_group": "R3m", "property": "altermagnetism and spin splitting", "method": {"name": "r²SCAN+rVV10", "program": "dft", "known_error": "Its classing of a given order agreed with a second analysis for all 137 antiferromagnets in our tests, so it is as sure as the calculated order and structure."}, "notes": ["These values belong to the calculated collinear order, which may well not be the real one, and another order would have others.", "The values leave out spin–orbit coupling.", "The remaining notes are on the crystal's structure and ground state.", "r²SCAN leaves the 4f electron of trivalent Ce at the Fermi level, which can make an insulator a metal. A partly filled 4f shell has several states in r²SCAN, and a calculation can end in one that is up to 0.1 eV per atom above the lowest.", "r²SCAN+rVV10 can choose the wrong magnetic order, or give one to a crystal that really has none."], "caution": "The crystal's structure or ground state is in some doubt; see the notes after the results.", "structure": {"cell": {"a": 4.436, "c": 24.146}, "sites": [["Rb", "3a", 0, 0, 0], ["Ce", "3a", 0, 0, 0.4847], ["Te", "3a", 0, 0, 0.2298], ["S", "3a", 0, 0, 0.7609]], "relaxed_in": "r²SCAN+rVV10", "starting_structure": "a calculated one from the Open Quantum Materials Database"}, "values": {"is_altermagnet": false, "largest_spin_moment_within_a_sphere_μB": 1.01}, "ground_state": {"method": "r²SCAN+rVV10", "program": "dft", "energy_above_hull_meV_per_atom": 28, "magnetic_order": "antiferromagnetic", "kind_of_order_is_decided_in_this_method": false}, "notes_on_the_results": {"notes": ["In the calculated order, spins are opposed in 2/3 of the Ce–Ce pairs at 4.44 Å. The real crystal's pattern can be another.", "It isn't an altermagnet, since a translation takes one spin's atoms to the other's, which makes the two spins' bands the same at every k-point. None of the orders that were searched is one.", "The remaining notes are on the crystal's structure and ground state.", "The magnetic order is undecided, since the lowest states are too close to rank with confidence.", "The gap depends on the order: in r²SCAN+rVV10 and on the same k-points, another state, with a net moment of 1.0 μB per formula unit, has a gap that is 0.06 eV narrower.", "Beside the open 4f shell of trivalent Ce, the gap in r²SCAN+rVV10 usually opens at the 4f levels, and one of this size was typically a third of HSE06's in our tests."]}}